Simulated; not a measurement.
{"formula": "BeCdSi2P4", "space_group": "I-4", "property": "point defect", "of": {"defect": "C on P's site"}, "method": {"name": "r²SCAN supercell at one k-point, searched from several starting structures in PBEsol, corrected for its size, and set against HSE06's band edges", "program": "VASP 6.6.1, with our DFT code for the band edges and the permittivity, and pydefect 0.10.1 for the correction", "known_error": "Twenty-four acceptors' levels were 0.26 eV from measured ones on average, and mostly too deep; formation energies were 0.5 eV off for Schottky and Frenkel pairs, nearly all in halides, and a like calculation of neutral oxygen vacancies was 0.8 eV off."}, "notes": ["Charges from +1 to −1 were calculated, in a supercell of 48 atoms whose images lie 10.0 Å apart. There, at one mean-value k-point, away from Γ, VASP relaxed nine defect structures with PBEsol, and then, with r²SCAN, the best at each charge that the defect held. A relaxation stops, often at its first step in the second functional, once it is predicted to gain under 4 meV more in the first or 8 meV in the second, and that gain is counted. One that runs out of steps may have up to 50 meV left. The size correction (after Kumagai and Oba) uses a static permittivity of 11.1 to 11.3 by axis.", "The remaining notes are on the crystal's structure and ground state.", "The gap in r²SCAN is typically 20 to 30% too narrow, by our tests."], "caution": "Some of these results are doubtful; see the notes after them.", "structure": {"cell": {"a": 5.376, "c": 10.466}, "sites": [["Be", "2a", 0, 0, 0], ["Cd", "2c", 0, 0.5, 0.25], ["Si", "2b", 0, 0, 0.5], ["Si", "2d", 0, 0.5, 0.75], ["P", "8g", 0.2257, 0.2668, 0.8856]], "relaxed_in": "r²SCAN", "starting_structure": "a calculated one from the Open Quantum Materials Database"}, "values": {"host_band_gap_eV": 2.06, "stable_charges": [1, 0, -1], "transition_levels": [{"charges": "+1/0", "above_valence_band_eV": 0.02, "below_conduction_band_eV": 2.04}, {"charges": "0/-1", "above_valence_band_eV": 0.05, "below_conduction_band_eV": 2.01, "kind": "shallow acceptor"}], "formation_energy_with_fermi_level_at_valence_band_top_eV": {"+1": 2.72, "0": 2.74, "-1": 2.79}, "formation_energy_with_fermi_level_in_mid_gap_eV": 1.76, "growth_for_these_energies": {"favours_the_defect": "most", "chemical_potentials_from_elements_at_0_K_eV": {"C": -0.05, "P": -0.27}, "in_equilibrium_with": ["the phases into which the crystal would decompose, in its place", "solid CdSiP₂ from the Materials Project", "solid SiC from the Materials Project", "solid CdP₂ from the Materials Project", "solid Cd₃P₂ from the Materials Project"]}}, "ground_state": {"method": "r²SCAN", "program": "our DFT code", "energy_above_hull_meV_per_atom": 48, "magnetic_order": "none"}, "notes_on_the_results": {"notes": ["Aligned by the mean electrostatic potential, HSE06's valence-band top lies 0.32 eV below r²SCAN's, and its conduction-band bottom 0.10 eV above r²SCAN's, whose gap is 1.64 eV with the supercell's settings. Unless it is said below, a deep level stays put while those edges move, so its depth changes by that edge's shift.", "The level (0/−1) is shallow: no deeper state of its hole was found by a search that began in PBEsol, and a hydrogen-like model with a calculated band mass of 0.47 free-electron masses binds it by roughly 0.051 eV.", "At a charge of −1, it has 2 Si at 1.87 Å, 1 Be at 1.87 Å and 1 Cd at 2.28 Å, where P had 1 Be at 2.23 Å, 2 Si at 2.25 to 2.28 Å and 1 Cd at 2.50 Å. At a charge of +1, it has 2 Si at 1.93 to 1.97 Å, 1 Be at 1.96 Å and 1 P at 1.98 Å, where P had 1 Be at 2.23 Å, 2 Si at 2.25 to 2.28 Å and 1 Cd at 2.50 Å (of which 1 Cd is now 3.45 Å away), and lies 0.8 Å off the site, and one P atom has moved 0.8 Å towards the defect's site.", "These energies put the crystal 48 meV per atom above its competing phases of other formulas, so it is taken as level with them, which narrows the chemical potentials' range or fixes them.", "The level (+1/0) lies so near the valence-band top that the charge +1 may not be stable. Only the nearest neighbours are listed, so longer bonds may be left out."]}, "run_times": {"this_property": ["Our DFT code, r²SCAN single point (8 atoms, 75 k-points): 6 s on 4 vCPUs (Intel Xeon Platinum 8488C).", "Our DFT code, HSE06 single point with band energies (8 atoms, 75 k-points, bands at 3 k-points): 46 s on 16 vCPUs (AMD EPYC).", "Our DFT code, r²SCAN single point with band energies (8 atoms, 128 k-points, bands at 4 k-points): 6 s on 4 vCPUs (AMD EPYC).", "Our DFT code, r²SCAN DFPT Γ-point phonons, permittivity and Born charges with their ground state (8 atoms, 5×5×5 k-mesh, further k-points of its own for the field's response): 25 s on 16 vCPUs (AMD EPYC).", "pydefect, finite-size charge corrections, 8 runs: 2 to 3 s each on 4 vCPUs (AMD EPYC), summing to 18 s.", "Its runs, timed or not, include those on the perfect crystal, and any on an element, but not those behind its hull of competing phases."]}}